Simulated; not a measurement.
{"formula": "Eu2GeS4", "space_group": "P2_1/m", "property": "electric field gradients and quadrupole couplings", "method": {"name": "r²SCAN", "program": "dft", "known_error": "In our tests on 74 crystals, none a known magnet or with a U, 83 quadrupole couplings lay typically 10% from the measured ones, but small ones can be far off, and in four salts with nearly degenerate d orbitals Fe's Mössbauer splittings were mostly 1.6 to 3 times too large."}, "notes": ["The gradients are for atoms at rest. Vzz is the tensor's principal value of largest size. A coupling is the size of eQVzz/h, for the isotope's tabulated quadrupole moment Q (Stone, IAEA, INDC(NDS)-0833, 2021). A site's number counts its element's sites in the structure's order.", "Spin–orbit coupling is left out, which can move the gradients at and beside Eu. In our tests it moved some heavy elements' by next to nothing, and Bi's in Bi₂Se₃ by over half.", "We haven't compared a gradient at Eu with measurement, so the known error doesn't cover it.", "The gradients are those of the magnetic state, whose order, uneven filling of the orbitals or slight distortion can give a site a gradient or an asymmetry that the structure's symmetry forbids. Where it makes a site's atoms differ, the largest is given. An NQR line leaves out the hyperfine field of that order, which would split it.", "The remaining notes are on the crystal's structure and ground state.", "A real form can lie above another if it is made at high pressure or temperature. DFT can also misrank two forms, as r²SCAN puts rutile above anatase, and hcp Co above bcc.", "r²SCAN can make the volume of a compound of divalent Eu 5% too small.", "r²SCAN puts europium's filled 4f states too high, so the real gap may be much wider than r²SCAN's.", "r²SCAN can choose the wrong magnetic order, or give one to a crystal that really has none."], "values": {"sites": {"Eu1": {"Vzz_1e21_V_per_m2": -10.0, "asymmetry": 0.57, "isotope": "151Eu", "quadrupole_coupling_size_MHz": 219, "highest_NQR_line_MHz": 62.2}, "Eu2": {"Vzz_1e21_V_per_m2": -6.32, "asymmetry": 0.15, "isotope": "151Eu", "quadrupole_coupling_size_MHz": 138, "highest_NQR_line_MHz": 41.2}, "Ge": {"Vzz_1e21_V_per_m2": -0.9, "asymmetry": 0.51, "isotope": "73Ge", "quadrupole_coupling_size_MHz": 4.29, "highest_NQR_line_MHz": 0.699}, "S1": {"Vzz_1e21_V_per_m2": 13.9, "asymmetry": 0.17, "Vzz_axis": "towards a neighbouring Ge", "isotope": "33S", "quadrupole_coupling_size_MHz": 23.3, "highest_NQR_line_MHz": 11.7}, "S2": {"Vzz_1e21_V_per_m2": 14.2, "asymmetry": 0.04, "Vzz_axis": "towards a neighbouring Ge", "isotope": "33S", "quadrupole_coupling_size_MHz": 23.9, "highest_NQR_line_MHz": 11.9}, "S3": {"Vzz_1e21_V_per_m2": 12.4, "asymmetry": 0.05, "Vzz_axis": "towards a neighbouring Ge", "isotope": "33S", "quadrupole_coupling_size_MHz": 20.9, "highest_NQR_line_MHz": 10.4}}}, "structure": {"cell": {"a": 6.674, "b": 6.657, "c": 8.076, "beta": 107.93}, "sites": [["Eu", "2e", 0.2217, 0.25, 0.0547], ["Eu", "2e", 0.2606, 0.25, 0.5651], ["Ge", "2e", 0.7684, 0.25, 0.1973], ["S", "2e", 0.5773, 0.25, 0.3778], ["S", "2e", 0.5898, 0.25, 0.9173], ["S", "4f", 0.0072, 0.0041, 0.7427]], "relaxed_in": "r²SCAN", "starting_structure": "a calculated one from the Materials Project"}, "ground_state": {"method": "r²SCAN", "program": "dft", "energy_above_hull_meV_per_atom": 7, "magnetic_order": "ferromagnetic"}, "notes_on_the_results": {"notes": ["By Löwdin's projections, S1's p orbital along the axis of Vzz holds 1.32 electrons, and the two across it 1.69 each on average; S2's p orbital along the axis of Vzz holds 1.31 electrons, and the two across it 1.69 each on average; S3's p orbital along the axis of Vzz holds 1.32 electrons, and the two across it 1.65 each on average. These counts move charge from anions to cations, so they compare only between sites with like neighbours, and to about 0.03 electron. In our tests such counts followed large changes of a gradient, but not always those of about 10%.", "The remaining notes are on the crystal's structure and ground state.", "The crystal lies 7 meV per atom above another structure of this formula, one from the Materials Project in space group P2_1."]}, "run_times": {"this_property": ["r²SCAN single point with electric field gradients (14 atoms, 120 k-points, spin-polarised): 41 s on 16 vCPUs (AMD EPYC).", "r²SCAN single point (14 atoms, 120 k-points, spin-polarised): 49 s on 16 vCPUs (AMD EPYC).", "Together these used 24 vCPU-minutes."]}}